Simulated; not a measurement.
{"formula": "Tl2ZnGeCl6", "space_group": "R-3", "property": "orbital make-up of the electronic states", "method": {"name": "r²SCAN+rVV10, with Löwdin's projections of the states", "program": "our DFT code", "known_error": "In our tests on 61 crystals, our DFT code and VASP agreed within 0.05 eV on a centre and 1 point on a share nine times in ten, but another choice of orbitals often changes a share by 10 to 60% of itself, and typically moves a centre by 0.1 eV, or by 0.3 for an early metal's d and 0.7 for a metal's p."}, "notes": ["Our DFT code projects the states on free atoms' orbitals, made orthogonal by Löwdin's method, and our own script averages over energy, so counts and shares are approximate.", "A shell's centre is the mean energy of the middle 80% of its filled states, over all its element's atoms, and its marks are the means around their 10% and 90% points. Its count includes its share of the bonds, so a formally empty shell has one too.", "In our tests against measurement (in arXiv:1505.05245 and arXiv:2007.11150), r²SCAN put the d states of Zn and Cd 1.6 to 3.2 eV too high.", "Energies are from the valence-band top, and states are counted down to −17 eV. A shell may have gaps between its marks, so its centre is a mean and needn't be a level. Weight in a distant band can pull a mark far out, and the centre too.", "The shares of the highest filled and the lowest empty state are means over any states that are degenerate with them. Those within 0.3 eV can differ, since a flatter band nearby can outweigh that state.", "These states are calculated without spin–orbit coupling, which would split Tl 6p.", "The remaining notes are on the crystal's structure and ground state.", "Without spin–orbit coupling, the gap in r²SCAN+rVV10 of a halide of Tl or Pb is typically about 10% too narrow."], "caution": "Some of these results are doubtful; see the notes after them.", "structure": {"cell": {"a": 7.131, "c": 17.129}, "sites": [["Tl", "6c", 0, 0, 0.2485], ["Zn", "3a", 0, 0, 0], ["Ge", "3b", 0, 0, 0.5], ["Cl", "18f", 0.013, 0.4598, 0.748]], "relaxed_in": "r²SCAN+rVV10", "starting_structure": "a calculated one from the Alexandria database"}, "values": {"filled_shells": {"Tl 6s": {"electrons_per_atom": 2.0, "centre_eV": -3.74, "lower_mark_eV": -5.0, "upper_mark_eV": -1.4}, "Tl 6p": {"electrons_per_atom": 0.7, "centre_eV": null, "lower_mark_eV": null, "upper_mark_eV": -2.1}, "Zn 3d": {"electrons_per_atom": 10.0, "centre_eV": -6.32, "lower_mark_eV": -6.5, "upper_mark_eV": -5.4}, "Ge 4s": {"electrons_per_atom": 1.9, "centre_eV": -5.87, "lower_mark_eV": -10.0, "upper_mark_eV": -0.3}, "Ge 4p": {"electrons_per_atom": 1.5, "centre_eV": null, "lower_mark_eV": null, "upper_mark_eV": -2.5}, "Cl 3p": {"electrons_per_atom": 5.5, "centre_eV": -2.72, "lower_mark_eV": -5.1, "upper_mark_eV": -1.5}}, "shares_within_0.3_eV_of_the_valence_band_top_percent": {"Cl 3p": 65, "Ge 4s": 27, "Zn 3d": 3, "Tl 6s": 1, "the rest": 3}, "shares_within_0.3_eV_of_the_conduction_band_bottom_percent": {"Ge 4p": 45, "Cl 3p": 8, "Tl 6p": 1, "the rest": 46}, "shares_of_the_highest_filled_state_percent": {"Cl 3p": 66, "Ge 4s": 27, "Zn 3d": 4, "the rest": 3}, "shares_of_the_lowest_empty_state_percent": {"Ge 4p": 46, "Cl 3p": 6, "the rest": 48}}, "ground_state": {"method": "r²SCAN+rVV10", "program": "our DFT code", "energy_above_hull_meV_per_atom": 45, "magnetic_order": "none"}, "notes_on_the_results": {"notes": ["Part of Tl 6p lies far down, among the s bands, which pull its lower mark down to −15.4 eV, and can pull its centre too, which comes out at −5.77 eV, so neither is given as a value.", "Part of Ge 4p lies far down, among the s bands, which pull its lower mark down to −15.1 eV, and can pull its centre too, which comes out at −6.01 eV, so neither is given as a value.", "The rest of the states lies in shells that aren't named, such as most elements' outer s, or in no orbital, as between the atoms. At the conduction-band bottom it is so large that the named shells are a poor description. Most metals' empty p shells aren't projected on, so their neighbours' counts and shares take in part of that weight.", "The remaining notes are on the crystal's structure and ground state.", "The crystal's relaxation began in space group R3 with 10 atoms in the primitive cell, and ended within 0.03 Å of the higher symmetry of space group R-3."]}, "run_times": {"this_property": ["Our DFT code, r²SCAN+rVV10 single point with density of states (10 atoms, 5×5×5 k-mesh, 10×10×10 k-mesh for the density of states): 34 s on 16 vCPUs (Intel Xeon)."]}}